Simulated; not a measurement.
{"formula": "C12H11ClN4O2", "space_group": "P-1", "property": "refractive index and optical absorption", "method": {"name": "r²SCAN+rVV10 by independent particles, moved to HSE06's gap, without excitons, local fields, phonons or spin–orbit coupling", "program": "dft", "known_error": "In our tests on three crystals of molecules or rare-gas atoms the refractive index was 6 to 9% too high, partly because their relaxed cells are denser than the measured ones."}, "notes": ["Local fields, which are strong in a molecule or a molecular ion, would lower the index most along its bonds, and can halve the birefringence, though they hardly changed a carbonate's.", "The onsets rest on HSE06's gap, which is too narrow in such crystals, and leave out excitons, which lower a real edge and so take back much of that error, or reverse it. In our two tests, that gap lay 0.3 and 0.4 eV above the measured edge of absorption.", "Coordinates of k are in the reciprocal axes of the conventional cell.", "The remaining notes are on the crystal's structure and ground state.", "In a crystal of molecules, the gap in r²SCAN+rVV10 was typically 35 to 45% narrower than by G₀W₀ in our tests."], "values": {"refractive_index_at_long_wavelengths": 1.81, "electronic_permittivity": 3.28, "refractive_index_at_589_nm": 1.88, "refractive_index_at_589_nm_by_polarisation": {"at 31° from b": 1.5, "at 56° from c": 1.87, "at 39° from c": 2.21}, "birefringence_at_long_wavelengths": 0.578, "birefringence_at_589_nm": 0.706, "abbe_number": 13, "onset_of_direct_absorption_at_1_per_μm_eV": 3.69, "onset_above_band_gap_eV": 0.01, "onset_of_direct_absorption_at_10_per_μm_eV": 3.71, "direct_absorption_at_589_nm_per_μm": 0, "efficiency_of_an_ideal_solar_cell_0.5_μm_thick_by_direct_absorption_percent": 0.6}, "structure": {"cell": {"a": 6.533, "b": 7.211, "c": 12.919, "alpha": 98.35, "beta": 98.07, "gamma": 90.51}, "sites": [["C", "2i", 0.0296, 0.2703, 0.4802], ["C", "2i", 0.0633, 0.1866, 0.2958], ["C", "2i", 0.1279, 0.9102, 0.7211], ["C", "2i", 0.1424, 0.2739, 0.3979], ["C", "2i", 0.1438, 0.6967, 0.1179], ["C", "2i", 0.1647, 0.8192, 0.5393], ["C", "2i", 0.1747, 0.1976, 0.207], ["C", "2i", 0.244, 0.9123, 0.6388], ["C", "2i", 0.2886, 0.4708, 0.7379], ["C", "2i", 0.3491, 0.7698, 0.1017], ["C", "2i", 0.3645, 0.5858, 0.8402], ["C", "2i", 0.4229, 0.2191, 0.0371], ["H", "2i", 0.0203, 0.7644, 0.0721], ["H", "2i", 0.0884, 0.338, 0.559], ["H", "2i", 0.1115, 0.1207, 0.1303], ["H", "2i", 0.1318, 0.7296, 0.2017], ["H", "2i", 0.1211, 0.5468, 0.0907], ["H", "2i", 0.1354, 0.4137, 0.7414], ["H", "2i", 0.1908, 0.9806, 0.7994], ["H", "2i", 0.2923, 0.3455, 0.4116], ["H", "2i", 0.2826, 0.5561, 0.6745], ["H", "2i", 0.3953, 0.9811, 0.6533], ["H", "2i", 0.3921, 0.3556, 0.7214], ["O", "2i", 0.281, 0.1141, 0.9926], ["O", "2i", 0.4657, 0.8699, 0.1686], ["N", "2i", 0.2744, 0.5991, 0.924], ["N", "2i", 0.3421, 0.2994, 0.223], ["N", "2i", 0.4037, 0.7169, 0.0008], ["N", "2i", 0.4531, 0.3089, 0.1421], ["Cl", "2i", 0.3089, 0.8082, 0.4355]], "relaxed_in": "r²SCAN+rVV10", "starting_structure": "a measured one from the Crystallography Open Database"}, "ground_state": {"method": "r²SCAN+rVV10", "program": "dft", "energy_above_hull_meV_per_atom": 301, "magnetic_order": "none"}, "notes_on_the_results": {"notes": ["Every transition is moved up by 0.79 eV, which makes the least direct gap 3.69 eV, as in HSE06. That is also its band gap.", "The transition across r²SCAN+rVV10's least direct gap, at the zone-boundary point k = (0.5, 0, 0), is allowed: its Kane energy 2|p|²/m is 1.45 eV, as a mean over polarisations.", "Some polarisation reaches 1 per μm at 3.69 eV, and at 4.36 eV all of them do, a spread of 0.66 eV. The first polarisation lies at 31° from c and the last at 21° from b, 84° apart.", "Up to 11 eV, the mean ε₂, smoothed by 0.1 eV, has 7 peaks, of which the lowest in energy and the most prominent are 4.5 at 3.8 eV, 2.4 at 5.2 eV, 1.7 at 5.9 eV and 2.0 at 10.2 eV.", "The remaining notes are on the crystal's structure and ground state.", "Its volume ends 6% smaller than in the measured structure from which it began. The calculation leaves out thermal and zero-point expansion."]}, "run_times": {"this_property": ["HSE06 single point with band energies (60 atoms, 24 k-points, bands at 6 k-points): 42 s on 32 vCPUs (AMD EPYC).", "r²SCAN+rVV10 single point with independent-particle optics (60 atoms, 32 k-points, 243 bands, k·p interpolation between the k-points): 58 s on 16 vCPUs (Intel Xeon).", "r²SCAN+rVV10 single point with independent-particle optics (60 atoms, 32 k-points, 1 k-point for the optics, 84 empty bands): 43 s on 16 vCPUs (Intel Xeon).", "Together these used 49 vCPU-minutes."]}}